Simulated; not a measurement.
{"formula": "CaAl2Si2O7(OH)2·H2O", "space_group": "Cmcm", "property": "refractive index and optical absorption", "method": {"name": "r²SCAN by independent particles, moved to HSE06's gap, without excitons, local fields, phonons or spin–orbit coupling", "program": "dft", "known_error": "In our tests on 54 crystals with direct gaps over 1.2 eV, it missed the refractive index measured below the gap by 3% on average, while Abbe numbers were about a quarter too high, and absorption near the edge was often only half the measured."}, "notes": ["The onsets share the error of HSE06's gap. In our tests on 19 crystals other than halides to which it gave over 6 eV, HSE06 missed the measured gap, mostly an edge of absorption, by 0.65 eV on average, and was usually too narrow.", "The remaining notes are on the crystal's structure and ground state.", "The gap in r²SCAN is typically 20 to 30% too narrow, by our tests."], "values": {"refractive_index_at_long_wavelengths": 1.64, "electronic_permittivity": 2.69, "refractive_index_at_589_nm": 1.65, "refractive_index_at_589_nm_by_polarisation": {"along a": 1.64, "along b": 1.65, "along c": 1.66}, "birefringence_at_long_wavelengths": 0.017, "birefringence_at_589_nm": 0.017, "abbe_number": 83, "onset_of_direct_absorption_at_1_per_μm_eV": 7.54, "onset_above_band_gap_eV": 0.35, "onset_of_direct_absorption_at_10_per_μm_eV": 8.61, "direct_absorption_at_589_nm_per_μm": 0, "efficiency_of_an_ideal_solar_cell_0.5_μm_thick_by_direct_absorption_percent": 0.0}, "measured": ["Measured: size of the birefringence 0.019 (lawsonite, at 589 nm).", "Measured: size of the birefringence 0.02 (lawsonite, at 589 nm, gamma minus alpha).", "Measured: size of the birefringence 0.02 (lawsonite, single crystal, average value for the natural mineral)."], "structure": {"cell": {"a": 5.823, "b": 8.824, "c": 13.136}, "sites": [["Ca", "4c", 0, 0.1656, 0.25], ["Al", "8d", 0.25, 0.25, 0], ["H", "8f", 0, 0.0348, 0.5644], ["H", "8f", 0, 0.1645, 0.6882], ["Si", "8f", 0, 0.4826, 0.6327], ["O", "4c", 0, 0.4502, 0.25], ["O", "4c", 0, 0.8962, 0.25], ["O", "8f", 0, 0.1427, 0.552], ["O", "8f", 0, 0.3602, 0.0652], ["O", "16h", 0.2293, 0.3819, 0.6153]], "relaxed_in": "r²SCAN", "starting_structure": "a measured one from the Crystallography Open Database"}, "ground_state": {"method": "r²SCAN", "program": "dft", "energy_above_hull_meV_per_atom": 0, "magnetic_order": "none"}, "notes_on_the_results": {"notes": ["Every transition is moved up by 1.11 eV, which makes the least direct gap 7.18 eV, as in HSE06. That is also its band gap.", "The transition across r²SCAN's least direct gap, at Γ, is allowed: its Kane energy 2|p|²/m is 1.05 eV, as a mean over polarisations (3.1 along a, 0.00 along b and 0.00 along c).", "Direct absorption that is under 1 per μm, but can still matter in a thick piece, begins at the least direct gap of 7.18 eV.", "Some polarisation reaches 1 per μm at 7.22 eV, and at 7.94 eV all of them do, a spread of 0.71 eV. By axis, it is first reached at 7.22 eV along a, 7.94 eV along b and 7.68 eV along c.", "Up to 14 eV, the mean ε₂, smoothed by 0.1 eV, has a peak of 2.2 at 10.0 eV."]}, "run_times": {"this_property": ["HSE06 single point (38 atoms, 32 k-points): 27 s on 16 vCPUs (AMD EPYC).", "r²SCAN single point with independent-particle optics (38 atoms, 64 k-points, 32-point k-mesh for the optics, 190 bands, k·p interpolation between the k-points): 1.9 min on 4 vCPUs (AMD EPYC).", "r²SCAN single point with independent-particle optics (38 atoms, 64 k-points, 1 k-point for the optics, 74 empty bands): 9 s on 16 vCPUs (AMD EPYC).", "Together these used 17 vCPU-minutes."]}}